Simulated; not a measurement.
{"stack_from_the_bottom_up": "Cu(111) | Lu-terminated LuSi(010)", "subject": "The electrical resistance and the adhesion of a clean, sharp join of two conductors, as at the floor of a via in a chip's wiring.", "series": ["Sharp joins with Cu(111) (what changes is the other conductor, and with it the match of the lattices)", "Sharp joins with Lu-terminated LuSi(010) (what changes is the other conductor, and with it the match of the lattices)"], "method": {"structure": "Plane-wave PAW r²SCAN in our DFT code, at 0 K, with a smooth cutoff centred on 450 eV and no spin–orbit coupling. The slab has 50 atoms and 32 Å², with vacuum beyond it and a dipole correction. Its crystals share one plane lattice, at which each bulk was relaxed along the normal. Each lead's outer planes keep that bulk's spacing, and the upper ones move as one block. The rest was relaxed with 24 k-points in the plane and 0.2 eV of Gaussian smearing, without spin.", "search": "The learned potentials PET-MAD-XS and PET-MAD proposed forms, in 360 relaxations and short anneals. Those varied each crystal's translation and twin, and the number of each lead's atoms at its face (by whole formula units), which come from or go to its bulk. 2 of 2 independent searches ended within 0.01 J/m² of PET-MAD's lowest. r²SCAN relaxed 5 forms, and the lowest that kept both leads' crystals whole is given, whose start PET-MAD had put 0.01 J/m² over its own. The faces, their terminations and orientation, and the repeat were chosen, and not searched. The interfaces were kept sharp, so mixing and reaction weren't tried.", "resistance": "Landauer transmission at zero bias between two semi-infinite perfect crystals, from plane-wave PAW DFT in our DFT code, in r²SCAN, PBEsol and LAK (the meta-GGA of Lebeda, Aschebrock and Kümmel), all on one structure. The junction's potential comes from a slab of 104 atoms, with about 15 Å or more of each crystal, k-points that span 38 Å or more, a Gaussian smearing of 0.1 eV and no search for lower electronic states. Each crystal's potential comes from a bulk run of its own. The plane waves fade out smoothly around 450 eV in r²SCAN, 360 eV in PBEsol and 570 eV in LAK. The conductance per area, G, is averaged over the electrons' energies at 300 K, with the atoms at rest, and is summed over 1,285 inequivalent k-points in r²SCAN, which the program refined. With G₁ and G₂ the perfect crystals' ballistic conductances, the specific resistance is 1/G − (1/G₁ + 1/G₂)/2, a formula that takes the arriving electrons' directions to be randomised. 1 fΩ m² is 10⁻¹⁵ Ω m².", "adhesion": "The work of adhesion parts two materials. A bare lead is left with a perfect, pure face, for which any atoms come from or go to its bulk. Each half keeps the stack's plane lattice, and was shaken and relaxed by r²SCAN, with no search for reconstructions. The energies are single points with 54 k-points and 0.15 eV of smearing, extrapolated to none, each with a search for lower electronic states, which tries other magnetic orders in r²SCAN only. PBEsol and RPBE use r²SCAN's structures, scaled evenly to their own mean volume of the two leads."}, "checks_and_errors": {"resistance": "This method missed its lab check. On sharp joins of 27 pairs of elemental metals, the main method differed from the resistances measured in cold, mostly sputtered multilayers by a factor of 1.8 on average, with 16 too high, and several off by over threefold. A magnet counted by a quarter of the sum of its two spins' resistances. Without the 4 pairs that mix most in those samples the mean factor was 1.6. Where two pairs' measurements differ by over 75%, it ordered them rightly 83% of the time. Through a layer of h-BN it was many orders of magnitude under the one measurement, whose transferred sheet may not have been in clean contact. We found no usable measurement for a conducting liner, a residue or a compound's join. As a second code, SIESTA with TBtrans repeated 88 of our smaller junctions in PBEsol, on the same structures and by the same formula. Of those, 53 had a liner or residue, and 81 were drawn at random. It gave no result on 2 more. It hadn't finished 2 more. Our DFT code's whole resistance differed from SIESTA's by a median 1.9%, and by at most 17%.", "adhesion": "Works of adhesion missed our lab check, on 12 similar pairs, nearly all with Cu. Clean cells at 0 K differed from the measurements, most of which were made hot, by 99% of their size on average (10 too high).", "our_tests_of_these_stacks": "In 12 stacks, longer leads with refined k-points moved the resistance by under 4%, but by 9% through graphene. In eight, denser k-points moved the work by under 1%. Relaxing 4 Å more of each lead moved the work by up to 3%, and the resistance by up to 4% in six joins and by 5, 9 and 21% through three crystalline films. In 12 joins drawn at random, a search of twice the effort from another seed found a form over 0.01 J/m² lower once, by 0.02 J/m². Another orientation can change both values far more. ", "limits": "A real join is often rough, mixed or contaminated. A small repeat has no widely spaced misfit dislocations, and fixes the crystals' orientation and strain."}, "layers_in_r²SCAN": {"lower Cu": {"crystal": "fcc", "surface_cells": 6, "principal_strains_in_the_plane_percent": [-0.6, -2.8], "strain_along_the_normal_percent": 1.2}, "upper LuSi": {"crystal": "CrB type", "axes_of_its_indices_A": [4.1, 10.2, 3.7], "surface_cells": 2, "principal_strains_in_the_plane_percent": [3.0, 0.6], "strain_along_the_normal_percent": -0.6, "least_angle_between_its_closest_rows_and_those_of_the_crystal_below_deg": 0}, "atoms_added_to_the_lower_and_the_upper_lead's_perfect_face": [0, 0]}, "resistance": {"by_method": {"r²SCAN": {"specific_resistance_fOhm_m2": 3.06, "conductance_per_fOhm_m2": 0.1928, "perfect_crystal's_ballistic_conductance_per_fOhm_m2": {"lower Cu": 1.12, "upper LuSi": 0.298}, "percent_of_channels_reflected": {"lower Cu": 82.8, "upper LuSi": 35.3}, "percent_that_must_reflect_for_want_of_a_channel_at_the_same_wavevector_of_this_cell": {"lower Cu": 74.0, "upper LuSi": 0.0}, "program's_estimate_of_the_k_sum's_error_in_the_conductance_percent": 0.8}, "PBEsol": {"specific_resistance_fOhm_m2": 2.93, "conductance_per_fOhm_m2": 0.1999, "perfect_crystal's_ballistic_conductance_per_fOhm_m2": {"lower Cu": 1.12, "upper LuSi": 0.308}, "percent_of_channels_reflected": {"lower Cu": 82.1, "upper LuSi": 35.1}, "percent_that_must_reflect_for_want_of_a_channel_at_the_same_wavevector_of_this_cell": {"lower Cu": 73.0, "upper LuSi": 2.0}, "program's_estimate_of_the_k_sum's_error_in_the_conductance_percent": 0.8}, "LAK": {"specific_resistance_fOhm_m2": 3.08, "conductance_per_fOhm_m2": 0.192, "perfect_crystal's_ballistic_conductance_per_fOhm_m2": {"lower Cu": 1.12, "upper LuSi": 0.297}, "percent_of_channels_reflected": {"lower Cu": 82.8, "upper LuSi": 35.4}, "percent_that_must_reflect_for_want_of_a_channel_at_the_same_wavevector_of_this_cell": {"lower Cu": 74.0, "upper LuSi": 2.0}, "change_in_the_resistance_on_every_other_k_point_percent": -5.4}}, "range_across_methods_as_percent_of_their_mean": 4.8, "what_it_adds_to_a_via_of_10_by_10_nm_in_r²SCAN_ohm": 30.6, "specific_resistance_if_the_join_scattered_every_electron_at_random_from_r²SCAN's_leads_fOhm_m2": 2.13}, "adhesion": {"lower Cu | upper LuSi": {"work_of_adhesion_J_m2": {"r²SCAN": 2.26, "PBEsol": 2.44, "RPBE": 1.79}, "work_functions_of_the_parted_faces_in_r²SCAN_eV": {"lower half": 4.93, "upper half": 2.52}}}, "other_low_forms": [{"r²SCAN_energy_over_the_given_form_J_m2": 0.007, "r²SCAN_specific_resistance_fOhm_m2": 3.13}], "bonds_and_charges_in_r²SCAN": {"lower Cu | upper LuSi": {"spacing_of_the_two_first_layers_A": 2.17, "their_ranges_of_heights_A": [0.92, 0.0], "pairs_of_the_two_materials": {"Cu-Si": {"shortest_A": 2.36, "within_2.92_A": {"per_nm2": 9.3, "mean_A": 2.54}}, "Cu-Lu": {"shortest_A": 2.65, "within_3.32_A": {"per_nm2": 37.4, "mean_A": 3.02}}}, "atoms_at_the_interface": {"lower Cu": {"Cu": {"atoms": 6, "mean_bader_charge_e": -0.19}}, "upper LuSi": {"Lu": {"atoms": 2, "mean_bader_charge_e": 1.55}}}}, "the leads' deeper relaxed planes": {"lower Cu": {"Cu": {"atoms": 12, "mean_bader_charge_e": 0.0}}, "upper LuSi": {"Si": {"atoms": 4, "mean_bader_charge_e": -1.45}, "Lu": {"atoms": 4, "mean_bader_charge_e": 1.47}}}, "net_bader_charge_e_per_nm2": {"lower Cu": -3.5, "upper LuSi": 3.5}}, "structure": {"about": "The relaxed slab. Its first 12 atoms and its next 8 are perfect crystal, which the lower and the upper lead continue.", "cell_A": [[4.2573, 0.0, 0.0], [0.0, 7.5406, 0.0], [0.0, 0.0, 35.0]], "atoms_A": [["Cu", 2.722, 5.027, 8.589], ["Cu", 0.593, 6.284, 8.589], ["Cu", 2.722, 0.0, 8.589], ["Cu", 0.593, 1.257, 8.589], ["Cu", 2.722, 2.514, 8.589], ["Cu", 0.593, 3.77, 8.589], ["Cu", 3.402, 6.284, 6.5], ["Cu", 1.274, 0.0, 6.5], ["Cu", 3.402, 1.257, 6.5], ["Cu", 1.274, 2.514, 6.5], ["Cu", 3.402, 3.77, 6.5], ["Cu", 1.274, 5.027, 6.5], ["Si", 3.73, 1.895, 24.482], ["Si", 3.73, 5.666, 24.482], ["Lu", 1.602, 3.78, 25.093], ["Lu", 1.602, 0.01, 25.093], ["Lu", 3.73, 1.895, 27.346], ["Lu", 3.73, 5.666, 27.346], ["Si", 1.602, 3.78, 27.957], ["Si", 1.602, 0.01, 27.957], ["Cu", 1.594, 1.227, 15.358], ["Cu", 3.729, 2.538, 14.632], ["Cu", 1.6, 3.761, 15.552], ["Cu", 3.731, 4.978, 14.636], ["Cu", 1.595, 6.293, 15.347], ["Cu", 3.724, 7.531, 14.75], ["Cu", 1.63, 2.511, 13.133], ["Cu", 3.772, 3.76, 12.561], ["Cu", 1.629, 5.011, 13.13], ["Cu", 3.769, 6.282, 12.62], ["Cu", 1.63, 7.532, 13.062], ["Cu", 3.769, 1.239, 12.618], ["Cu", 2.01, 3.767, 10.81], ["Cu", 4.176, 5.035, 10.579], ["Cu", 2.025, 6.279, 10.803], ["Cu", 4.179, -0.004, 10.589], ["Cu", 2.023, 1.258, 10.805], ["Cu", 4.174, 2.499, 10.578], ["Lu", 3.716, 1.933, 17.215], ["Lu", 3.717, 5.634, 17.213], ["Si", 1.588, 3.783, 17.908], ["Si", 1.588, 0.013, 17.669], ["Si", 1.587, 1.875, 19.406], ["Si", 1.588, 5.693, 19.402], ["Lu", 3.717, 3.784, 20.027], ["Lu", 3.717, 0.013, 19.988], ["Lu", 1.601, 1.893, 22.262], ["Lu", 1.601, 5.669, 22.261], ["Si", 3.73, 3.78, 22.886], ["Si", 3.73, 0.01, 22.873]]}, "run_times": ["r²SCAN relaxation of a bulk crystal, in our DFT code (1 atoms): 5 s on 8 vCPUs (AMD EPYC).", "r²SCAN relaxation of a bulk crystal, in our DFT code (4 atoms): 19 s on 16 vCPUs (AMD EPYC).", "r²SCAN relaxation of the bulk crystals on their common plane lattice, in our DFT code (1 atoms): 30 s on 16 vCPUs (AMD EPYC).", "search for the stack's forms with the learned potentials PET-MAD-XS and PET-MAD, 2 runs (50 atoms): 228 to 244 s each on 16 vCPUs (AMD EPYC).", "r²SCAN relaxation of the stack, in our DFT code, 5 runs (47 to 50 atoms): 120 to 477 s each on 16 vCPUs (AMD EPYC, Intel Xeon).", "r²SCAN single point of a strained bulk crystal, in our DFT code (1 atoms): 28 s on 16 vCPUs (AMD EPYC).", "r²SCAN single point, in our DFT code, 4 runs (20 to 50 atoms): 433 to 787 s each on 16 vCPUs (AMD EPYC, Intel Xeon).", "r²SCAN relaxation of one of the parted halves, in our DFT code, 2 runs (20 to 30 atoms): 58 to 77 s each on 16 vCPUs (Intel Xeon).", "PBEsol relaxation of a bulk crystal, in our DFT code (1 atoms): 5 s on 8 vCPUs (AMD EPYC).", "PBEsol relaxation of a bulk crystal, in our DFT code (4 atoms): 19 s on 16 vCPUs (AMD EPYC).", "PBEsol single point, in our DFT code, 3 runs (20 to 50 atoms): 75 to 882 s each on 16 vCPUs (AMD EPYC, Intel Xeon).", "RPBE relaxation of a bulk crystal, in our DFT code (1 atoms): 5 s on 8 vCPUs (AMD EPYC).", "RPBE relaxation of a bulk crystal, in our DFT code (4 atoms): 24 s on 16 vCPUs (AMD EPYC).", "RPBE single point, in our DFT code, 3 runs (20 to 50 atoms): 73 to 710 s each on 16 vCPUs (AMD EPYC, Intel Xeon).", "r²SCAN transmission in our DFT code, 4 runs (104 atoms): 54 to 261 s each on one H100.", "PBEsol transmission in our DFT code, 2 runs (104 atoms): 45 to 167 s each on one H100.", "LAK transmission in our DFT code (104 atoms): 64 s on one H100."]}